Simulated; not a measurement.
{"material": "amorphous Hf₇₃Lu₂₇ oxide", "nominal_atomic_percent": {"Hf": 25.48, "Lu": 9.42, "O": 65.1}, "how_its_cells_were_made": "The learned potential PET-MAD-S 1.6 cooled 6 melts of about 102 atoms (starting temperature 4200 to 4500 K) at 93 to 99 K/ps, with its pressure corrected to DFT's, to 45% of their starting temperature, and then to 300 K in a few ps. VASP, in r²SCAN+rVV10 without spin, then relaxed each glass's atoms and volume at 0 K. Springs kept the hot anions from pairing. So fast a quench leaves more disorder than a real glass has, and the composition may really crystallise or unmix.", "cell": "Number 4 of 6. One cell's values scatter about the glass's.", "atoms_in_the_cell": {"Hf": 26, "Lu": 8, "O": 64}, "structure": {"method": "A learned potential's quench, last relaxed in r²SCAN+rVV10 by our DFT code.", "cubic_cell_side_angstrom": 10.816, "positions_angstrom": {"Hf": [[8.58, 6.39, 10.63], [6.69, 9.08, 3.8], [2.37, 2.61, 10.68], [1.69, 9.95, 8.59], [8.21, 2.65, 4.48], [4.23, 6.65, 4.29], [0.96, 10.22, 0.89], [7.15, 5.78, 2.75], [5.87, 4.11, 10.01], [5.0, 9.53, 7.14], [2.22, 6.87, 0.07], [10.49, 2.34, 6.54], [6.87, 2.17, 1.64], [0.31, 4.63, 1.47], [9.14, 10.7, 2.69], [5.34, 4.1, 6.6], [0.76, 4.5, 8.88], [2.74, 9.96, 4.32], [8.42, 4.52, 7.84], [7.12, 1.06, 7.57], [7.33, 7.25, 6.35], [9.97, 10.03, 5.99], [2.64, 1.66, 7.03], [10.23, 7.42, 8.11], [1.06, 4.92, 4.93], [5.19, 7.31, 0.88]], "Lu": [[0.76, 7.93, 3.25], [3.89, 6.71, 8.0], [4.05, 4.22, 2.23], [9.58, 1.66, 10.23], [5.11, 1.28, 4.6], [1.09, 2.0, 3.36], [6.96, 10.24, 10.63], [4.19, 0.05, 1.62]], "O": [[3.57, 10.78, 5.98], [4.67, 4.6, 8.41], [9.08, 3.69, 5.98], [1.89, 4.9, 10.63], [9.2, 5.34, 1.39], [7.24, 7.15, 1.03], [2.04, 3.3, 1.82], [9.85, 3.0, 8.38], [0.08, 4.02, 3.39], [5.54, 8.16, 5.39], [2.04, 2.92, 8.61], [2.94, 0.99, 3.54], [4.2, 5.75, 6.11], [7.4, 1.12, 3.42], [10.33, 9.2, 1.94], [7.74, 3.79, 2.95], [9.06, 6.26, 7.03], [8.18, 0.53, 9.15], [2.3, 9.47, 2.25], [0.33, 0.17, 9.88], [7.48, 9.58, 2.06], [2.5, 0.79, 0.58], [4.92, 10.13, 3.57], [3.48, 6.56, 1.74], [2.77, 5.13, 3.95], [5.88, 7.77, 7.79], [4.2, 3.28, 0.07], [0.71, 9.87, 4.58], [9.82, 5.44, 9.25], [7.68, 7.07, 4.28], [5.09, 2.37, 2.68], [0.64, 4.56, 6.9], [9.95, 1.5, 4.41], [6.76, 3.08, 8.14], [5.6, 7.5, 2.9], [5.86, 10.61, 8.56], [0.79, 0.64, 7.06], [6.94, 5.29, 6.54], [8.39, 0.87, 1.01], [1.71, 8.79, 10.33], [10.81, 0.94, 1.86], [6.6, 2.57, 5.64], [4.09, 6.76, 10.09], [4.09, 2.62, 6.08], [0.81, 6.58, 1.53], [1.38, 6.54, 8.74], [5.78, 0.93, 0.55], [2.73, 7.95, 4.39], [9.32, 8.01, 9.75], [7.46, 3.12, 10.78], [3.23, 8.73, 7.79], [1.4, 2.65, 5.48], [0.2, 3.24, 10.73], [3.08, 0.52, 8.57], [8.67, 9.69, 4.43], [8.95, 0.9, 6.62], [5.5, 5.08, 3.74], [5.81, 5.1, 1.09], [0.43, 8.96, 7.33], [0.21, 6.61, 4.74], [8.75, 8.67, 6.91], [5.07, 9.21, 0.48], [7.25, 5.53, 9.38], [6.3, 10.73, 6.0]]}}, "density": {"method": "The volume that VASP's r²SCAN+rVV10 gave after the learned potential's quench.", "known_error": "It was 4% from the measured density (root mean square) in 45 oxide glasses and dense films.", "g_per_cm3": 9.27}, "thermal_conductivity": {"method": "Calculated by the harmonic theory of Allen and Feldman, in r²SCAN+rVV10 without spin, by our plane-wave PAW DFT code. That relaxed the cell's atoms again at its volume, to 0.003 eV/Å, and found its force constants by perturbation theory, at 500 eV and Γ. They were interpolated to 4×4×4 wavevectors, with the long-ranged forces of the Born charges. A mode's diffusivity sums its couplings to the others by the heat flux, and we gave that sum's delta function a Gaussian's standard deviation of 1.1 meV, which is four spacings of the lower half of the modes. The modes have Bose–Einstein statistics, and the structure is frozen at every temperature. Anharmonicity, the long free paths of sound waves, any electrons' heat and a film's interfaces are left out.", "known_error": "It usually reads low, and it failed its check on films. For about 55 bulk oxide glasses at room temperature, it gave a median 0.8 of the measured value, and 0.65 to 1.1 for eight in ten. About a quarter of those were measured as diffusivities, which we multiplied by our own heat capacities. For 19 oxide and nitride films the median was 0.8 too, but that range was 0.5 to 1.6, and it predicted the changes between one laboratory's films no better than assuming none. In–Zn and In–Ga–Zn oxides read 0.45 to 0.75, and no oxide of Hf or Zr could be checked. Other temperatures are nearly unchecked, and the cold values can be much lower still, as Si₃N₄'s was at 100 K.", "at_300_k_w_per_m_k": 0.749, "along_x_y_and_z_at_300_k_w_per_m_k": [0.744, 0.742, 0.76], "by_temperature_w_per_m_k": {"100 K": 0.389, "150 K": 0.522, "200 K": 0.623, "250 K": 0.696, "300 K": 0.749, "400 K": 0.815, "500 K": 0.851, "600 K": 0.873}}, "dielectric_response": {"method": "Perturbation theory in r²SCAN+rVV10 by our DFT code, on a shifted 2×2×2 mesh, with the ions' part from the harmonic modes at Γ. One soft mode can dominate that part in a cell.", "known_error": "These weren't themselves checked against measurements. In 356 oxide cells both constants were a median 2% above those of a method in VASP, whose static constant erred by about 25% against measured oxides. That one was 1.6 to 1.8 times too high for five of nine films with much La or Zr, and only 0.4 to 0.6 of the four highest measured constants, those of Nb₂O₅, SrTa₂O₆, LaLuO₃ and a bismuth borate.", "electronic_dielectric_constant": 4.18, "static_dielectric_constant": 19.6, "mean_born_charges_e": {"Hf": 4.85, "Lu": 3.77, "O": -2.44}}, "run_times": ["r²SCAN+rVV10 relaxation, perturbation theory with a field and Allen–Feldman sums in our DFT code (98 atoms): 1,007 s on 16 vCPUs (AMD EPYC)."]}